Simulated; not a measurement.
{"molecule": "OsCp2", "what": "The cross section and rate for the ionisation of bis(cyclopentadienyl)osmium by electrons, with its polarisability, in the gas", "formula": "C10H10Os", "ligands": {"Cp": "cyclopentadienyl"}, "about": "Each species is calculated as one molecule in vacuum, in its lowest form found. Molecules are chosen to fill series, and some have never been made.", "series": ["The ions of MCp2, in the gas", "The ions of OsX2, in the gas"], "method": {"structure": "The lowest form found of the neutral, a singlet, from starts that the learned potential OrbMol-v2 proposed. It was relaxed in ωB97X-D3(BJ), in PySCF.", "cross_section": "The binary-encounter-Bethe (BEB) model of Kim and Rudd (Phys. Rev. A 50, 3954), a formula with no fitted constant, on the binding and kinetic energies of Hartree–Fock orbitals from PySCF 2.15.1. Those are in def2-TZVP. The level with the largest share (100%) of the orbital that ωB97X-D3(BJ)'s ion lacks is moved to ωB97M-V's vertical ionisation energy, as is any that lies above that, and the others keep Hartree–Fock's energies, which are often too deep. The rates depend strongly on those levels, so they're rougher than the peak. It's the total over all the ions that a collision gives, but leaves out excitation followed by autoionisation. Orbitals of like energies are listed together. Atoms beyond Ne have that basis uncontracted, and SBKJC core potentials, after Huo and Kim (Chem. Phys. Lett. 319, 576). Ionisation from those cores is left out.", "on_G₀W₀'s_levels": "The same sum, on ωB97X-D3(BJ)'s orbitals in that basis, with their binding energies from PySCF's G₀W₀ (density-fitted, by analytic continuation), and with no level moved. Each estimates a band of the photoelectron spectrum, without spin–orbit coupling, though beyond about 20 eV a real band often breaks up into satellites. Levels that DFT puts deeper than 40 eV only keep DFT's energies, and are marked so. A level's make-up is Löwdin's, in the free atoms' orbitals.", "dipole_and_polarisability": "ωB97M-V without its VV10 term, in PySCF, with all electrons in x2c-TZVPPall and diffuse functions. The polarisability is the electronic part alone, from the dipole in small static fields."}, "checks_against_measurements": ["On 1 measured peak cross section of a transition metal's compound, BEB on Hartree–Fock's levels is off by 0.30 Å² (2.0%), but that is too few to judge. BEB on G₀W₀'s levels is off by 9.7%.", "The rates, and the cross sections away from the peak, aren't checked.", "On 23 measured first photoelectron bands of transition metals' compounds (mostly closed shells), G₀W₀ is off by a mean of 0.25 eV (2.6%) and at most 0.7 eV, which passes the limit of 5% that was set beforehand. Their deeper levels aren't checked.", "On 16 measured polarisabilities (of hydrides, halides, three metallocenes and OsO4), ωB97M-V is off by a mean of 0.31 Å³ (3.6%), which passes the limit of 6% that was set beforehand, as do its trends. Its mean signed error is -2.2%, and its largest is 0.93 Å³. Its differences between related molecules are 11% off, and 23 of the 23 that are clearly not zero have the right sign."], "vertical_ionisation_energy_eV": {"ωB97M-V": 6.9, "PBE0-D3(BJ)": 6.96, "r²SCAN-D4": 7.0, "B2GP-PLYP-D3(BJ)": 7.13}, "Hartree–Fock_orbitals_[binding_eV,kinetic_eV,electrons]": [[8.3, 48.0, 4, "moved to the ionisation energy"], [8.9, 49.9, 2], [9.0, 29.6, 4], [10.6, 35.7, 4], [13.4, 29.2, 2], [14.3, 36.4, 8], [15.1, 34.0, 4], [15.5, 32.6, 4], [15.6, 25.6, 2], [19.1, 26.6, 2], [19.7, 26.3, 2], [20.2, 35.6, 8], [26.3, 41.2, 8], [31.5, 40.1, 2], [32.4, 36.9, 2], [60.8, 55.8, 6], [105.7, 42.4, 2], [305.8, 435.9, 20]], "BEB_cross_section_Å²": {"8 eV": 0.527, "10 eV": 1.99, "12 eV": 4.09, "15 eV": 7.19, "20 eV": 13.0, "30 eV": 21.4, "50 eV": 28.1, "70 eV": 29.3, "100 eV": 28.2, "200 eV": 22.2, "500 eV": 13.0, "1000 eV": 7.86}, "its_peak": {"eV": 71, "Å²": 29.3}, "BEB_rate_coefficient_for_Maxwellian_electrons_m³_per_s": {"kT = 2 eV": {"value": 2.3e-15, "with_the_methods'_highest_and_lowest_ionisation_energies": [2.1e-15, 2.3e-15]}, "kT = 3 eV": {"value": 1.2e-14, "with_the_methods'_highest_and_lowest_ionisation_energies": [1.1e-14, 1.2e-14]}, "kT = 5 eV": {"value": 5.6e-14, "with_the_methods'_highest_and_lowest_ionisation_energies": [5.4e-14, 5.6e-14]}, "kT = 10 eV": {"value": 2.3e-13, "with_the_methods'_highest_and_lowest_ionisation_energies": [2.3e-13, 2.3e-13]}}, "on_G₀W₀'s_levels": {"G₀W₀_levels_[binding_eV,kinetic_eV,electrons,make-up]": [[7.1, 47.7, 6, "80% Os 5d"], [8.8, 31.2, 4, "97% C 2p"], [10.2, 38.5, 4, "70% C 2p, 25% Os 5d"], [12.2, 30.2, 2, "94% C 2p"], [13.0, 36.9, 8, "77% C 2p"], [13.8, 34.9, 4, "71% C 2p, 26% H 1s"], [14.0, 26.2, 2, "85% C 2p"], [14.2, 33.2, 4, "62% C 2p, 26% H 1s"], [17.3, 27.0, 2, "57% C 2p, 30% H 1s"], [17.7, 26.7, 2, "48% C 2p, 28% H 1s"], [17.9, 36.6, 8, "48% C 2p, 26% C 2s"], [22.6, 42.1, 8, "55% C 2s, 29% C 2p"], [26.6, 40.8, 2, "65% C 2s, 24% C 2p"], [27.3, 37.4, 2, "57% C 2s, 25% C 2p"], [54.3, 56.5, 4, "98% Os 5p", "DFT's"], [55.5, 55.6, 2, "96% Os 5p", "DFT's"], [95.3, 43.3, 2, "95% Os 5s", "DFT's"], [279.9, 435.5, 20, "99% C 1s", "DFT's"]], "BEB_cross_section_Å²": {"8 eV": 0.649, "10 eV": 2.5, "12 eV": 4.85, "15 eV": 8.89, "20 eV": 15.8, "30 eV": 25.2, "50 eV": 32.2, "70 eV": 33.3, "100 eV": 31.9, "200 eV": 24.8, "500 eV": 14.4, "1000 eV": 8.68}, "its_peak": {"eV": 68, "Å²": 33.3}, "BEB_rate_coefficient_for_Maxwellian_electrons_m³_per_s": {"kT = 2 eV": 2.8e-15, "kT = 3 eV": 1.5e-14, "kT = 5 eV": 6.8e-14, "kT = 10 eV": 2.8e-13}, "agreement": "Its first level, at 7.01 eV, is 2% below ωB97M-V's vertical ionisation energy without its spin–orbit shift. Its peak is 14% above that on Hartree–Fock's levels, and its rate at kT = 3 eV is 22% above theirs."}, "in_ωB97M-V": {"dipole_moment_D": 0.0, "mean_polarisability_Å³": 19.6}, "atoms_in_ωB97X-D3(BJ)_Å": "Os 0.000 0.000 0.000; C 1.326 -1.637 -0.576; C 1.165 -0.746 -1.690; C 1.666 0.543 -1.303; C 2.137 0.448 0.049; C 1.927 -0.899 0.499; H 1.060 -2.692 -0.557; H 0.755 -1.007 -2.664; H 1.703 1.430 -1.933; H 2.593 1.251 0.626; H 2.196 -1.297 1.476; C -1.361 0.017 1.707; C -1.963 -0.720 0.632; C -2.123 0.171 -0.481; C -1.622 1.459 -0.094; C -1.151 1.364 1.259; H -1.126 -0.372 2.697; H -2.263 -1.766 0.663; H -2.568 -0.080 -1.443; H -1.620 2.357 -0.711; H -0.729 2.176 1.848", "run_times": ["ωB97X-D3(BJ) relaxations of a neutral species, with its vibrations, and its single points in four functionals and with spin–orbit coupling, and its ions at that structure, its Hartree–Fock orbitals and its dipole in small fields, in PySCF (21 atoms): 889 s on 16 vCPUs (AMD EPYC).", "ωB97X-D3(BJ) single points of a neutral and its cation, with the neutral's Hartree–Fock orbitals and G0W0 levels, in PySCF (21 atoms): 300 s on 16 vCPUs (AMD EPYC)."]}